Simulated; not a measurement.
{"formula": "Hf2V3Ir", "space_group": "R-3m", "property": "optical response and colour of a metal", "method": {"name": "r²SCAN", "program": "dft", "known_error": "In our tests on 21 metals, its reflectance near 633 nm missed the measured one by 4 percentage points in the median, but by 19 to 28 in copper, TiN and AuAl₂, and in an earlier test by 38 in VN."}, "notes": ["The spectrum is that of independent particles, without local fields or spin–orbit coupling. The free electrons' damping isn't calculated, but taken as 0.1 eV. The transitions between bands are smeared by 0.1 eV, and their lifetimes, which would smooth peaks and dips, are left out.", "A reflectance is a flat surface's at normal incidence, and the colour is that of its mirror reflection in daylight. They and ε are means over polarisations. The film is free-standing and has that mean ε, and the sunlight is AM1.5G. The sphere is far smaller than the wavelength, and a value for a range is a mean over photon energy.", "The lowest plasmon is taken as the first energy at which ε₁ rises through zero with an ε₂ under 2, or under 5 if that zero is sharp. The strongest peak of energy loss can lie far higher. Over 8 eV ε₁ often grazes zero, so the plasmon can be many eV wide, and another zero could have counted. Its energy hasn't been tested against measurement."], "values": {"unscreened_plasma_energy_of_free_electrons_eV": 3.15, "least_unscreened_plasma_energy_over_polarisations_eV": 3.01, "polarisation_of_plasmon_and_onset": "along c", "lowest_plasmon_eV": 9.15, "interband_onset_eV": null, "reflectance_percent": {"450 nm": 57, "550 nm": 64, "633 nm": 67, "650 nm": 67}, "permittivity_at_633_nm": {"ε1": -7.5, "ε2": 36}, "interband_ε2": {"0.5 eV": 41, "0.75 eV": 64, "1 eV": 50, "1.25 eV": 45, "1.5 eV": 45, "2 eV": 35, "3 eV": 16, "5 eV": 8.6}, "plasmonic_quality_−ε1/ε2_at_633_nm": 0.21, "colour_CIELAB": {"L*": 84, "a*": 0, "b*": 6, "C*": 6}, "sunlight_absorbed_by_an_opaque_piece_percent": 37, "daylight_through_a_10_nm_film_percent": 15, "width_of_hyperbolic_range_eV": 0.0, "absorption_of_a_small_sphere_in_water_um2_per_um3": {"400 to 700 nm": 12, "700 to 1350 nm": 2.8}, "mean_interband_ε2_from_800_to_2500_nm": 51}, "structure": {"cell": {"a": 5.135, "c": 12.724}, "sites": [["Hf", "6c", 0, 0, 0.375], ["V", "9d", 0.5, 0, 0.5], ["Ir", "3a", 0, 0, 0]], "relaxed_in": "r²SCAN", "starting_structure": "a calculated one from the Alexandria database"}, "ground_state": {"method": "r²SCAN", "program": "dft", "energy_above_hull_meV_per_atom": 0, "magnetic_order": "none"}, "notes_on_the_results": {"notes": ["The free electrons' plasma energy is 3.15 eV (3.0 across c and 3.4 along c). The plasmon is given for light polarised along c, where the crystal conducts best. That polarisation's ε₁ first rises through zero at 0.36 eV, but with an ε₂ of 56 that is too damped to count as a plasmon. The lowest zero that is sharp, or has little loss, is the plasmon at 9.15 eV.", "Up to 8 eV, the mean ε₂ of the transitions between bands has a local peak of 64 at 0.8 eV. For light polarised along c, the ε₂ of the transitions between bands is already over 1 at 0.3 eV, the lowest energy that is looked at, so no onset is given. A clear window, in which it stays under 1 just above the plasmon, is looked for only where the plasmon lies under 5 eV.", "The absorption of a small sphere of it in water has no strong, clear peak between 0.5 and 5 eV, but rises to 63 μm² per μm³ by 5 eV. The sphere's plasmon needs ε₁ near −3.5 and a small ε₂.", "From 3.50 eV to 3.68 eV, ε₁ is negative for one polarisation and positive for another, and that is the widest of several such stretches. But to count as hyperbolic it has to be larger in size than ε₂ in both, and no such range is 0.05 eV wide. Within that stretch it comes nearest at 3.56 eV, where ε is −1.5 + 16i across c and 0.18 + 12i along c."]}, "run_times": {"this_property": ["r²SCAN single point with independent-particle optics (6 atoms, 9×9×9 k-mesh, 60 empty bands, k·p interpolation between the k-points): 16 min on 4 vCPUs (AMD EPYC)."]}}